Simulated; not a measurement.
{"material": "amorphous N₃₈Si₃₇C₂₅ at 2.584 g/cm³", "family": "covalent amorphous films", "design": {"base": "Si", "second": "C", "second_percent": 25, "third": "N", "third_percent": 38, "fourth": null, "fourth_percent": 0, "packing": 86}, "nominal_atomic_percent": {"C": 25.0, "N": 38.0, "Si": 37.0}, "method": "Learned potentials (NEPs) cooled 6 melts of about 100 atoms (starting temperature 4000 to 4500 K) at 8.7 to 150 K/ps, at the design's density. Of several coolings of each, the amorphous one of lowest energy was annealed by the learned potential PET-MAD. The amorphous ones were 6 from NEP89. r²SCAN+rVV10 then relaxed each glass's atoms at 0 K. Springs hindered gas molecules from forming while it was hot, and where there is Si they also hinder any O from bonding to C or H. The density is an input. So fast a quench leaves far more dangling bonds than a real film has, and the composition may really crystallise or unmix. VASP then calculated the cells in r²SCAN+rVV10 at one k-point, without spin. A cell counts as relaxed if no force is over 0.15 eV/Å. A learned potential proposes how the ions follow a strain or a field, and directions in which it slides are pinned. That can leave one cell's modulus a fifth too high. The moduli are Voigt's averages, an upper bound. Neighbours are counted within 0.4 Å of the sum of their covalent radii but not across four-membered rings, and their means are over the atoms other than hydrogen. The mean bond length averages each kind of bond's median, and leaves out bonds to hydrogen. The formation energy is from the elements' crystals and molecules, whose runs had their own cutoff and k-meshes, with no correction. The electrons' responses are plain r²SCAN's. The spectrum is of independent electrons on a finer mesh, with the empty bands raised by HSE06's shift. The index is at 633 nm, from ε∞ in a finite field, with that spectrum's dispersion. A defect's absorption can pull a cell's index below √ε∞.", "check_against_measurements": {"summary": "Against measurements on deposited films, at their measured densities, this method's mean error, and its root-mean-square error in a change, were: Young's modulus 15% high and 31% (9 cases, and 4 with no value); index 31% high and 76% (10 cases, and 7 with no value); dielectric constant κ 4% low and 23% (13 cases, and 1 with no value). Over amorphous materials of all sorts, they were 1% high and 2% for 50 bond lengths, and 1% high and 13% for 53 coordination numbers. The index did no better than predicting no change. No formation energy or thermal conductivity was compared.", "properties": {"Young's modulus": {"bar": "missed, with an error in a change of 31%, against a bar of 22% and 143% for predicting no change", "least_change_taken_as_resolved": "37%"}, "dielectric constant κ": {"bar": "missed, with an error in a change of 23%, against a bar of 15% and 40% for predicting no change", "least_change_taken_as_resolved": "27%"}, "mean bond length": {"bar": "missed, with an error in a change of 2.7% among films, against a bar of 2% and 22% for predicting no change", "least_change_taken_as_resolved": "4%"}, "mean coordination number": {"bar": "missed, with an error in a change of 13% (15% among films), against a bar of 10% and 69% for predicting no change", "least_change_taken_as_resolved": "17%"}}, "failed": {"refractive index": "an error in a change of 76%, against a bar of 3.5% and 18% for predicting no change"}}, "density_g_per_cm3": {"mean": 2.584, "standard_error": 0.0, "cells": 6}, "youngs_modulus_gpa": {"mean": 214.292, "standard_error": 3.138, "cells": 6}, "mean_coordination": {"mean": 3.373, "standard_error": 0.011, "cells": 6}, "mean_bond_length_angstrom": {"mean": 1.746, "standard_error": 0.003, "cells": 6}, "formation_energy_ev_per_atom": {"mean": -0.446, "standard_error": 0.011, "cells": 6}, "pressure_gpa": {"mean": -5.779, "standard_error": 1.097, "cells": 6}, "reuss_lower_bound_on_youngs_modulus_gpa": 209.377, "neighbours": {"C": {"C": {"number": 1.467, "median_distance_angstrom": 1.421}, "N": {"number": 0.16, "median_distance_angstrom": 1.355}, "Si": {"number": 1.48, "median_distance_angstrom": 1.896}}, "N": {"C": {"number": 0.105, "median_distance_angstrom": 1.355}, "Si": {"number": 2.846, "median_distance_angstrom": 1.757}}, "Si": {"C": {"number": 1.0, "median_distance_angstrom": 1.896}, "N": {"number": 2.923, "median_distance_angstrom": 1.757}, "Si": {"number": 0.063, "median_distance_angstrom": 2.445}}}, "notes_on_the_results": {"remarks": ["Cell 1 gave no response to a field. Its ε∞ was very uneven or far too large, as a level in the gap can make it, and is left out.", "Cell 2 gave no response to a field. Its gap in r²SCAN is under 0.25 eV, which is too narrow for a finite field.", "Cell 4 gave no response to a field. Its gap in r²SCAN is under 0.25 eV, which is too narrow for a finite field.", "HSE06's highest filled and lowest empty levels at Γ, which may be a defect's, lie 1.45, 0.26, 0.91, 0.24 eV apart in the cells. It puts the six levels on each side of the gap 0.70 eV further apart, on average, than r²SCAN does."]}, "run_times": ["melt and quenches on learned NEPs in LAMMPS, and an anneal on PET-MAD-S 1.6, 6 runs (100 atoms): 4,591 to 4,744 s each on 4 vCPUs (AMD EPYC).", "r²SCAN+rVV10 relaxation in VASP, 6 runs (100 atoms): 446 to 3,617 s each on 16 vCPUs (AMD EPYC, Intel Xeon).", "r²SCAN response to a field in VASP, 2 runs (100 atoms): 633 to 2,403 s each on 16 vCPUs (AMD EPYC, Intel Xeon).", "r²SCAN+rVV10 force constants in VASP, 2 runs (100 atoms): 513 to 716 s each on 16 vCPUs (AMD EPYC).", "r²SCAN+rVV10 elastic constants in VASP, 6 runs (100 atoms): 478 to 9,777 s each on 16 vCPUs (AMD EPYC, Intel Xeon).", "HSE06 levels in VASP, 4 runs (100 atoms): 113 to 1,985 s each on 16 vCPUs (AMD EPYC).", "r²SCAN optical spectrum in VASP, 4 runs (100 atoms): 574 to 765 s each on 16 vCPUs (AMD EPYC, Intel Xeon).", "r²SCAN response to a field in VASP, with no result, 2 runs: 69 to 415 s each on 16 vCPUs (AMD EPYC, Intel Xeon).", "r²SCAN response to a field in VASP (again, by damped steps, as the Born charges had missed their sum rule) (100 atoms): 5,034 s on 16 vCPUs (AMD EPYC)."]}